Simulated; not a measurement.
{"material": "amorphous W₅₈Ir₃₇Fe₅", "nominal_atomic_percent": {"Fe": 5.0, "Ir": 37.0, "W": 58.0}, "how_its_cells_were_made": "The learned potential PET-OMat-S 1.0 cooled 6 melts of about 100 atoms (starting temperature 2700 to 3100 K) at 22 to 73 K/ps, with its pressure corrected to DFT's, to 45% of their starting temperature, and then to 300 K in a few ps. VASP, in r²SCAN at one k-point, with collinear spin from a ferromagnetic start, then relaxed each glass's atoms and volume at 0 K. So fast a quench leaves more disorder than a real glass has, and the composition may really crystallise or unmix.", "cell": "Number 6 of 6. One cell's values scatter about the glass's.", "atoms_in_the_cell": {"Fe": 5, "Ir": 38, "W": 59}, "structure": {"method": "A learned potential's quench, relaxed in r²SCAN by VASP.", "cubic_cell_side_angstrom": 11.666, "positions_angstrom": {"Fe": [[8.29, 9.23, 6.82], [8.99, 8.7, 9.1], [10.07, 8.99, 4.96], [9.21, 2.06, 5.51], [3.15, 5.02, 7.8]], "Ir": [[10.6, 1.6, 10.41], [6.01, 5.42, 7.03], [3.96, 6.4, 5.56], [10.7, 10.8, 7.0], [8.41, 9.58, 11.35], [1.16, 3.07, 9.16], [3.64, 9.59, 5.92], [9.33, 6.39, 3.79], [3.91, 6.01, 0.3], [6.06, 3.88, 2.67], [6.12, 10.52, 7.16], [4.84, 8.07, 3.66], [6.0, 6.53, 1.83], [6.82, 1.15, 3.97], [1.0, 9.46, 5.25], [3.82, 3.47, 1.16], [9.51, 1.34, 7.88], [7.06, 0.12, 11.41], [11.54, 6.89, 5.38], [4.03, 8.33, 10.94], [9.62, 6.14, 8.46], [2.81, 0.97, 1.46], [10.67, 10.45, 9.81], [6.48, 3.3, 5.31], [4.96, 6.01, 9.53], [7.02, 7.5, 8.42], [5.19, 0.03, 2.12], [6.01, 8.06, 6.05], [1.09, 2.63, 0.18], [2.32, 6.54, 9.79], [2.13, 2.07, 5.12], [11.41, 8.05, 2.98], [7.67, 10.79, 2.33], [10.19, 10.38, 2.83], [2.84, 1.08, 10.35], [11.58, 5.11, 10.51], [6.08, 9.7, 9.81], [5.31, 2.02, 11.3]], "W": [[4.4, 10.98, 11.35], [1.62, 4.79, 5.43], [5.5, 0.72, 9.06], [2.86, 11.36, 3.97], [9.6, 0.14, 0.53], [6.54, 5.95, 4.39], [8.67, 8.01, 1.73], [3.17, 2.07, 7.8], [8.43, 6.77, 6.19], [11.62, 7.7, 9.9], [7.45, 5.05, 9.43], [0.26, 1.07, 2.31], [11.02, 9.16, 0.44], [6.13, 4.42, 11.58], [3.41, 3.91, 10.27], [10.39, 4.65, 5.91], [8.24, 5.31, 1.58], [3.53, 9.57, 1.82], [4.37, 2.1, 3.46], [2.25, 7.71, 3.76], [3.57, 10.78, 8.47], [6.05, 9.07, 1.26], [1.34, 9.51, 8.13], [3.66, 5.48, 3.02], [1.94, 3.26, 2.81], [0.48, 5.45, 3.17], [8.18, 11.12, 9.04], [4.05, 3.83, 5.63], [0.67, 11.65, 0.01], [5.71, 10.42, 4.41], [7.7, 2.22, 9.78], [7.14, 1.26, 6.91], [8.49, 11.08, 5.1], [1.73, 7.65, 1.0], [7.75, 2.38, 1.16], [1.89, 9.7, 10.7], [0.14, 2.39, 6.83], [7.71, 8.66, 4.07], [0.51, 5.45, 7.91], [10.61, 3.42, 1.65], [11.29, 2.91, 4.22], [0.78, 0.46, 8.84], [1.78, 11.61, 6.48], [10.81, 6.28, 1.14], [9.2, 4.08, 11.16], [1.63, 5.05, 0.71], [8.16, 3.86, 7.15], [1.11, 10.18, 2.36], [9.29, 1.25, 3.02], [11.29, 0.15, 4.74], [4.6, 0.74, 6.0], [9.23, 6.94, 10.91], [6.65, 7.32, 11.09], [1.97, 7.35, 6.82], [10.8, 8.26, 7.4], [10.26, 3.63, 8.7], [8.58, 3.81, 3.78], [5.37, 3.37, 8.5], [4.33, 8.19, 8.17]]}}, "density": {"method": "The volume that VASP's r²SCAN gave after the learned potential's quench.", "known_error": "Against 31 measured amorphous metals it was 3% high on average, and its root-mean-square error in a change was 9%.", "g_per_cm3": 19.3}}